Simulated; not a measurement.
{"step": "SiF2I2* → SiF2I* + I*", "face": "δ-Ni₂Si(100)", "about": "Part of a network of reactions for the thermal atomic layer deposition of Ni2Si on itself. The slab was cut from the crystal at rev-vdW-DF2's lattice (a = 5.016, b = 3.715, c = 7.040 Å), and is 6.9 Å thick, with its lowest 44% of atoms held and Ni outermost. In rev-vdW-DF2 it had the lowest surface energy, by only 1 to 3%, of 57 endings of 9 low-index faces that aren't polar, each in its smallest cell, at chemical potentials midway between those of the film's equilibria with its two neighbouring solids. In rev-vdW-DF2's tests of this slab with Cl, CO and an adatom, a finer k-mesh than the energies' moved an energy of adsorption by up to 0.007 eV (0.5%), a wider cell (where the site was the same) by 0.009 eV (0.7%), and more held layers by 0.07 eV (5.0%), where the percentages are of those energies' mean size. The film is taken to be this form of the crystal, though it may grow in another, or be amorphous.", "method": "Plane-wave PAW DFT in our DFT code. rev-vdW-DF2 made the structures and vibrations, from starts that learned potentials proposed, and r²SCAN+rVV10, optB88-vdW and RPBE are single points on those structures. optB88-vdW is close kin to rev-vdW-DF2, so their agreement shows little, and RPBE has no dispersion, so it binds large fragments too weakly. A star marks what is adsorbed. Each fragment is alone in its cell on a clean face, where a film that grows is crowded and rough. Energies are electronic, with no zero-point energy unless they say so. The slab is Ni48Si24, with its lowest 32 atoms held, in a cell of 1.05 nm² by 25 Å, with a dipole correction. Its k-mesh is 2×2 shifted for structures and 3×3 for energies, which are extrapolated from a Gaussian smearing of 0.2 eV. Each energy had a search for lower electronic states. rev-vdW-DF2's also tested for a magnet, and the other methods have spin only where it found one. Wavenumbers are with the slab held still, so by the reduced mass the stretch of a bond to one of its atoms is too low, by up to about half where that atom is much the lighter. Reactants and products are each at their lowest found, and apart, from runs that aren't among those timed here. For a metal complex that any cycle doses, a whole silane, H2, O2, O3 and N2O, that is only among the forms in which it lands from the gas. Free molecules and solids were relaxed in rev-vdW-DF2 too, in cells and meshes of their own, and each method has one cutoff for them and the slab. Atoms count as bonded within 1.22 times the sum of their covalent radii plus 0.1 Å, and hollows of different stacking aren't told apart.", "search": "The learned potential PET-MAD began 18 scans and 40 guesses with the bonds half made, and refined the lowest, which it also tried at 24 other places. Another learned potential climbed from 32 copies of the lowest tops. DFT tried 3 of the lowest paths, and a lower one may exist. Moves between sites and conformers are taken to be faster than the step. One calculator jumped between all these structures, which is the likely cause of any warning on its trajectory's energy.", "known_errors": ["Against 15 barriers of small molecules on Ru, Rh, Ir and NiAl, derived from measurements (three are those of functionals that match molecular beams, one of them RPBE), the mean absolute error was 0.41 eV (46% of the mean size) in rev-vdW-DF2, 0.50 (55%) in r²SCAN+rVV10, 0.35 (39%) in optB88-vdW and 0.16 (18%) in RPBE. On average rev-vdW-DF2 put the 7 from the gas 0.56 eV (77%) too low, the 5 splittings on the surface 0.29 eV (31%) too low and the 3 recombinations 0.28 eV (22%) too high. In rev-vdW-DF2, 29 differences between them of over 0.2 eV (0.87 on average) were 58% off, and 86% had the right sign. So rev-vdW-DF2 missed our pass mark (0.2 eV and 25%, with differences under 50% off and 85% right in sign). RPBE met it. Trends between faces are barely tested. No measured case had a halogen, a precursor or a large ligand, or was on Mo or a silicide.", "A random 162 steps were searched again on PET-MAD alone, about three times as hard and from another seed. In rev-vdW-DF2 its top was over 0.1 eV lower (about 14% of a typical barrier) in 24, and that much higher in 11. Only 10 of the lower ones were converged saddles that lead to the products, and those were at most 0.5 eV lower.", "As a test of the program alone, VASP made r²SCAN+rVV10 single points on the same structures for 1099 steps of smaller fragments without spin. Its barriers differed from our DFT code's by a mean 0.004 eV (0.6% of their mean size), and by at most 0.03."], "outcome": "The top is a saddle that was converged on DFT's forces, with a negative curvature along its mode. DFT relaxations from its two sides gave the structures before and after it. Those could stop at 0.05 eV/Å, so either may be a shelf and no true minimum.", "top_above_the_reactants_eV": {"rev-vdW-DF2": 0.26, "r²SCAN+rVV10": 0.26, "optB88-vdW": 0.28, "RPBE": 0.34, "range": "0.08 eV, 28% of their mean size (0.02 eV without RPBE)"}, "top_above_the_free_molecule_eV": {"rev-vdW-DF2": -1.19, "r²SCAN+rVV10": -1.38, "optB88-vdW": -1.19, "RPBE": -0.1, "range": "1.28 eV, 133% of their mean size (0.19 eV without RPBE)", "signs": "agree"}, "reaction_energy_eV": {"rev-vdW-DF2": -1.98, "r²SCAN+rVV10": -2.07, "optB88-vdW": -1.85, "RPBE": -1.69, "range": "0.38 eV, 20% of their mean size (0.22 eV without RPBE)", "signs": "agree"}, "rates": {"about": "By transition-state theory, at kT/h over the highest in free energy of the top and the two sides, with no tunnelling, diffusion or count of equivalent paths. Where two fragments meet, a constant is per site, and is to be multiplied by both coverages. The adsorbate's atoms vibrate harmonically on a rigid slab, with imaginary modes and those under 50 cm⁻¹ raised to that, which understates the entropy of what is loosely bound.", "°C": [200, 300, 400], "forward": {"rev-vdW-DF2_zero_point_change_to_the_top_eV": -0.01, "rev-vdW-DF2_prefactor_over_the_top_at_300_°C_per_s": "2.7e+12", "log10_rate_constant_per_s": {"rev-vdW-DF2": [9.8, 10.3, 10.6], "r²SCAN+rVV10": [9.8, 10.3, 10.6], "optB88-vdW": [9.6, 10.1, 10.5], "RPBE": [8.9, 9.5, 10.0], "range": [0.9, 0.8, 0.6], "range_without_RPBE": [0.2, 0.2, 0.1]}}, "backward": {"rev-vdW-DF2_zero_point_change_to_the_top_eV": 0.0, "rev-vdW-DF2_prefactor_over_the_top_at_300_°C_per_s": "2.2e+12", "log10_rate_constant_per_s": {"rev-vdW-DF2": [-11.4, -7.3, -4.4], "r²SCAN+rVV10": [-12.5, -8.2, -5.1], "optB88-vdW": [-10.4, -6.4, -3.6], "RPBE": [-9.4, -5.6, -2.9], "range": [3.1, 2.6, 2.2], "range_without_RPBE": [2.1, 1.8, 1.5]}}, "from_the_gas": {"about": "Of an ideal gas that is trapped at every collision, and then either leaves or takes this step, on 15 sites a nm².", "collisions_per_site_and_s_at_10_Pa": [4500.0, 4100.0, 3800.0], "log10_chance_per_collision": {"rev-vdW-DF2": [0.0, 0.0, 0.0], "r²SCAN+rVV10": [0.0, 0.0, 0.0], "optB88-vdW": [0.0, 0.0, 0.0], "RPBE": [-4.4, -4.4, -4.3], "range": [4.4, 4.4, 4.3], "range_without_RPBE": [0.0, 0.0, 0.0]}}}, "in_rev-vdW-DF2": {"apart": {"SiF2I2*": "I to 1 Ni (×2)", "SiF2I*": "Si to 2 Ni; I to 2 Ni", "I*": "I to 2 Ni"}, "along_the_path": {"before": {"eV_against_the_top_on_the_structures_mesh": -0.23, "parting_Si2–I5_Å": 2.47, "bonded": "I to 1 Ni (×2)"}, "top": {"eV_against_the_top_on_the_structures_mesh": 0.0, "parting_Si2–I5_Å": 2.49, "bonded": "I to 1 Ni (×2)"}, "after": {"eV_against_the_top_on_the_structures_mesh": -1.82, "parting_Si2–I5_Å": 3.83, "bonded": "Si to 2 Ni; I to 2 Ni (×2)"}}, "at_the_top": {"bonds_to_the_slab_Å": {"I4–Ni(s)": [2.51], "I5–Ni(s)": [2.59]}, "own_bonds_Å": {"F1–Si2": 1.61, "Si2–F3": 1.6, "Si2–I4": 2.52, "Si2–I5": 2.49}, "bader_charge_e": 0.04, "bader_charges_e": {"F1": -0.85, "Si2": 2.32, "F3": -0.86, "I4": -0.26, "I5": -0.32}, "work_function_eV": {"clean": 4.95, "with_it": 4.68}, "d_band_centre_of_the_bonded_atoms_when_clean_eV": -1.33, "largest_move_of_a_slab_atom_Å": 0.11, "wavenumbers_cm-1": "72i 21 27 41 53 88 98 128 133 176 197 346 392 804 864", "structure_Å": "F1 0.00 0.00 4.35; Si2 -0.13 -0.13 2.75; F3 1.06 0.81 2.24; I4 -2.46 0.80 2.53; I5 0.18 -2.59 2.49; Ni(s) -2.80 0.94 0.05; Ni(s) -0.10 -1.62 0.11"}}, "notes": ["SiF2I2* is taken as it lands from the gas, with no full bond from its Si to the slab. A form with one may be much lower, and may be the one in which it lands on another face."], "doubts": ["Some of these results are doubtful; see the notes after them."], "notes_on_the_results": {"doubts": ["SiF2I* is 0.28 eV higher in rev-vdW-DF2 in the lowest pose found with no bond past the usual limit."]}, "run_times": ["a search for a fragment's poses with the learned potential PET-MAD (77 atoms): 607 s on 16 vCPUs (AMD EPYC).", "a search for a step's saddles with the learned potential PET-MAD (77 atoms): 1,744 s on 16 vCPUs (Intel Xeon).", "rev-vdW-DF2 search for a saddle and its ends in our DFT code, with the learned potential PET-MAD choosing the steps, 2 runs (77 atoms): 838 to 1,707 s each on 16 vCPUs (Intel Xeon).", "rev-vdW-DF2 relaxation of a slab in our DFT code (72 atoms): 23 s on 16 vCPUs (AMD EPYC).", "rev-vdW-DF2 single point on a slab in our DFT code, with a search for lower electronic states, 3 runs (72 to 77 atoms): 17 to 300 s each on 16 vCPUs (AMD EPYC).", "r²SCAN+rVV10 single point on a slab in our DFT code, with a search for lower electronic states, 2 runs (72 to 77 atoms): 100 to 217 s each on 16 vCPUs (AMD EPYC).", "optB88-vdW single point on a slab in our DFT code, with a search for lower electronic states, 2 runs (72 to 77 atoms): 37 to 71 s each on 16 vCPUs (AMD EPYC, Intel Xeon).", "RPBE single point on a slab in our DFT code, with a search for lower electronic states, 2 runs (72 to 77 atoms): 30 to 57 s each on 16 vCPUs (AMD EPYC, Intel Xeon).", "searches for saddles and their ends with a learned potential, and not DFT (77 atoms): 47 s on one shared H100.", "rev-vdW-DF2 force constants of an adsorbate by finite differences in our DFT code (77 atoms): 689 s on 16 vCPUs (Intel Xeon)."]}